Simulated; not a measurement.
{"formula": "BaLaBi2S6", "space_group": "P2_1/c", "property": "surface energy and band edges", "of": {"face": "(0 1 1)", "termination": "S, with S at 0.36 Å and Bi at 1.00 Å beneath it as cut"}, "method": {"name": "r²SCAN+rVV10 on a slab, with HSE06 for the band edges that are marked so", "program": "dft", "known_error": "In our tests on ten faces, ionisation energies were on average 0.4 eV off in HSE06 and 0.8 in r²SCAN, and up to 1.1 and 1.7 too low (MgO), and seven faces' affinities 0.3 and 0.4 eV off on average, and up to 0.9 and 1.2; the surface energy is untested."}, "notes": ["The band edges are the crystal's own, and leave out the face's states in the gap.", "The cut parts a slightly buckled plane of atoms, and a face that ends in the whole plane can have very different values.", "The slab is bare and stoichiometric. A learned potential (PET-OMat) chose its cut and starting positions, from which r²SCAN+rVV10 relaxed it, with its middle held. A reconstruction may have been missed.", "The remaining notes are on the crystal's structure and ground state.", "Without spin–orbit coupling, the gap in r²SCAN+rVV10 of a compound of Pb, Bi or Po can be far wider than the real one, as it is in PbTe and Bi₂Te₃.", "With spin–orbit coupling a gap in r²SCAN+rVV10 is usually too narrow, so it needn't be nearer the real one than the gap without."], "caution": "Some of these results are doubtful; see the notes after them.", "values": {"surface_energy_J_per_m2": 0.75, "ionisation_energy_eV": 4.5, "electron_affinity_eV": 3.59, "ionisation_energy_hse06_eV": 4.76, "electron_affinity_hse06_eV": 3.42, "gap_at_face_eV": 0.19, "filled_surface_states_above_valence_top_eV": 0.34, "empty_surface_states_below_conduction_bottom_eV": 0.38, "tensile_surface_stress_averaged_over_directions_N_per_m": -0.4, "outer_atoms_move_out_from_slab_middle_A": {"S": -0.22}}, "structure": {"cell": {"a": 4.195, "b": 14.813, "c": 16.474, "beta": 92.64}, "sites": [["Ba", "4e", 0.2454, 0.2116, 0.3301], ["La", "4e", 0.2045, 0.1265, 0.5938], ["Bi", "4e", 0.2387, 0.6265, 0.47], ["Bi", "4e", 0.2597, 0.5207, 0.7003], ["S", "4e", 0.1811, 0.5383, 0.2029], ["S", "4e", 0.205, 0.084, 0.9104], ["S", "4e", 0.2504, 0.1689, 0.1311], ["S", "4e", 0.266, 0.7086, 0.0201], ["S", "4e", 0.2759, 0.6731, 0.7812], ["S", "4e", 0.3411, 0.0123, 0.4495]], "relaxed_in": "r²SCAN+rVV10", "starting_structure": "a calculated one from the Materials Project", "slab": {"atoms": 80, "thickness_A": 22.0, "surface_cell": {"a": 4.2, "b": 22.15, "gamma": 88.0}}}, "ground_state": {"method": "r²SCAN+rVV10", "program": "dft", "energy_above_hull_meV_per_atom": 0, "magnetic_order": "none"}, "notes_on_the_results": {"notes": ["HSE06 was run on a mesh that is coarse for a slab with no gap, so its band edges are less sure.", "The cut breaks 8.6 Ba–S (3.26 to 3.34 Å) and 6.5 Bi–S (2.84 to 3.05 Å) bonds per nm², besides 2.2 Bi–S (3.27 Å) contacts, for the two new faces together.", "The values leave out spin–orbit coupling, which takes the crystal's gap from 0.91 to 0.61 eV, and can move both band edges.", "Another cut of this face gives 0.68 J/m².", "The remaining notes are on the crystal's structure and ground state.", "The ground state's band edges weren't searched for again with spin–orbit coupling, so its gap with that may be too wide."]}, "run_times": {"this_property": ["The learned potential PET-OMat, first guess at the structure, which DFT may not use (40 atoms): 14 s on 4 vCPUs (AMD EPYC).", "The learned potential PET-OMat, screening and relaxations of candidate slabs, 3 runs (at most 128 atoms): from 61 s (1 face) to 5.9 min (11 faces) on 16 vCPUs (AMD EPYC), summing to 8.5 min.", "r²SCAN+rVV10 single point, 20 runs: from 11 s (40 atoms, 4 k-points, cell with vacuum) to 7.6 min (80 atoms, 52 k-points, cell with vacuum) on 16 vCPUs, summing to 33 min.", "r²SCAN+rVV10 relaxation in a fixed cell, 10 runs (cell with vacuum): from 50 s (40 atoms, 6 k-points, 8 steps) to 4.6 min (80 atoms, 27 k-points, 7 steps) on 16 vCPUs, summing to 22 min.", "r²SCAN+rVV10 single point with band energies, 4 runs: from 12 s (40 atoms, 24 k-points, bands at 1 k-point) to 4.8 min (80 atoms, 14 k-points, bands at 26 k-points, cell with vacuum) on 16 vCPUs (Intel Xeon), summing to 12 min.", "HSE06 single point with band energies (40 atoms, 6 k-points, bands at 4 k-points): 38 s on 32 vCPUs (Intel Xeon).", "HSE06 single point, 4 runs (40 atoms, cell with vacuum): from 2.0 min (4 k-points) to 3.6 min (10 k-points) on 16 vCPUs (Intel Xeon), summing to 11 min.", "Together these used 23 vCPU-hours.", "These runs were for 5 cuts of its faces together."]}}